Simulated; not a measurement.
{"formula": "Cs2Os2OF10", "space_group": "P2/c", "property": "relaxed structure and formation energy", "method": {"name": "r²SCAN", "program": "dft", "known_error": "On oxides and halides in our tests, it missed measured formation enthalpies by 0.07 eV per atom and volumes by 1% on average. Its competing phases and elements may have used any of our builds. Put on one zero, their energies agreed within 0.13 meV per atom in nine of ten, but about one magnetic run in fifty ended in another state."}, "notes": ["A learned potential took the relaxation's first steps, and DFT finished it. No distortion of lower symmetry was looked for, except any that an order of spins or orbitals brings, so the crystal may be unstable against one.", "The values with spin–orbit coupling rest on a further run, with no atom moved and the spins started along c. All the others leave it out.", "The hull is built from a list of measured and predicted phases of these elements, in the same method. Most of those were relaxed by a learned potential and then loosely by DFT, which in a few left the potential's cell as it was.", "In our tests the cohesive energies of 22 transition metals missed by 0.4 eV per atom on average, and a compound carries its elements' errors in proportion.", "A label such as F1 counts that element's sites, in the structure's order.", "The formation energy is relative to bcc Cs, hcp Os, O₂ molecules and F₂ molecules.", "Our list of phases has no other structure of this formula, so none was compared.", "With spin–orbit coupling a gap in r²SCAN is usually too narrow, so it needn't be nearer the real one than the gap without.", "The magnetic orders were compared without spin–orbit coupling, which is strong on Os, and can change which is lowest.", "r²SCAN can choose the wrong magnetic order, or give one to a crystal that really has none."], "caution": "Some of these results are doubtful; see the notes after them.", "values": {"formation_energy_eV_per_atom": -2.363, "energy_above_hull_meV_per_atom": 0, "cohesive_energy_eV_per_atom": 4.31, "band_gap_eV": 1.98, "gap_is_direct": false, "least_direct_gap_eV": 2.0, "density_g_per_cm3": 5.37, "volume_Å3_per_atom": 17.58, "magnetic_order": "antiferromagnetic", "kind_of_order_is_decided_in_this_method": true, "net_moment_μB_per_formula_unit": 0.0, "formation_energy_with_spin_orbit_eV_per_atom": -2.365, "band_gap_with_spin_orbit_eV": 1.58, "dimensions_of_bonding": 3, "is_polar": false, "nearest_neighbours_Å": {"Os–O": 1.85, "Os–F": 1.9, "Cs–F": 2.97}, "neighbours": {"Cs": "12 F at 2.97 to 3.59 Å", "Os": "1 O at 1.85 Å and 5 F (3 at 1.90 and 2 at 1.91 Å) [OsOF₅ octahedron, angles 87 to 94°]", "O": "2 Os at 1.85 Å (146° apart)", "F1 and F4": "1 Os at 1.90 Å and 2 Cs at 3.03 to 3.24 Å", "F2 and F5": "1 Os at 1.91 Å and 3 Cs at 3.14 to 3.59 Å", "F3": "1 Os at 1.90 Å and 2 Cs at 2.97 and 3.41 Å"}, "shortest_distances_of_other_pairs_Å": {"Os–Os": 3.53, "Cs–O": 3.62}, "lowest_mixture_of_other_formulas": [{"formula": "CsOsF6", "space_group": "R-3", "share_of_atoms": 0.782, "formation_energy_eV_per_atom": -2.431, "structure_is_by_analogy": true}, {"formula": "Cs2OsO2F4", "space_group": "C2/m", "share_of_atoms": 0.08, "formation_energy_eV_per_atom": -2.256, "structure_is_from": "Alexandria"}, {"formula": "Cs4Os2OF10", "space_group": "Pbca", "share_of_atoms": 0.076, "formation_energy_eV_per_atom": -2.462, "structure_is_by_analogy": true}, {"formula": "Os2O5", "space_group": "C2/c", "share_of_atoms": 0.062, "formation_energy_eV_per_atom": -1.088, "structure_is_from": "OQMD"}], "energy_above_that_mixture_meV_per_atom": -28}, "structure": {"cell": {"a": 7.456, "b": 5.126, "c": 14.039, "beta": 100.58}, "sites": [["Cs", "4g", 0.2665, 0.115, 0.0886], ["Os", "4g", 0.2099, 0.4818, 0.8324], ["O", "2e", 0, 0.4142, 0.25], ["F", "4g", 0.0907, 0.1709, 0.8606], ["F", "4g", 0.1419, 0.3668, 0.4451], ["F", "4g", 0.2945, 0.3324, 0.7252], ["F", "4g", 0.3422, 0.2124, 0.3129], ["F", "4g", 0.4241, 0.3486, 0.914]], "relaxed_in": "r²SCAN", "before_relaxation": {"source": "a guess, made by putting other elements into another crystal's structure, and relaxing or resizing it with learned potentials", "space_group": "P2/c", "cell": {"a": 7.393, "b": 5.332, "c": 14.537, "beta": 100.43}, "sites": [["Cs", "4g", 0.2848, 0.0841, 0.0885], ["Os", "4g", 0.2062, 0.45, 0.834], ["O", "2e", 0, 0.5105, 0.25], ["F", "4g", 0.1109, 0.1494, 0.8795], ["F", "4g", 0.1218, 0.3763, 0.4333], ["F", "4g", 0.3126, 0.2712, 0.7443], ["F", "4g", 0.3248, 0.2551, 0.3007], ["F", "4g", 0.4272, 0.3755, 0.9202]]}}, "notes_on_the_results": {"notes": ["The crystal's relaxation moved far from the starting structure.", "Through its 1 O and 5 F, Os shares a corner with 1 Os (Os–O–Os 146°). That count leaves out Cs.", "The band gap is indirect, from the zone-boundary point k = (0.5, 0, 0) to the zone-boundary point k = (0, 0.5, 0). The least direct gap lies at the zone-boundary point k = (0.5, 0.5, 0). Here k is in the reciprocal axes of the conventional cell.", "Without a U, the gap in r²SCAN of a compound with moments on an open d shell can be several times too narrow."]}, "run_times": {"relaxation_and_ground_state": ["The learned potential PET-MAD, first guess at the structure, which DFT may not use (30 atoms): 16 s on 4 vCPUs (AMD EPYC).", "r²SCAN single point, 44 runs (spin-polarised): from 6 s (30 atoms, 24 k-points, light settings) to 84 s (30 atoms, 80 k-points) on 16 vCPUs, summing to 15 min.", "r²SCAN single point (30 atoms, 18 k-points, light settings): 6 s on 4 vCPUs (AMD EPYC).", "r²SCAN relaxation, 9 runs (spin-polarised): from 20 s (30 atoms, 36 k-points, 7 steps) to 52 s (60 atoms, 24 k-points, 7 steps) on 16 vCPUs, summing to 5.1 min.", "r²SCAN single point with band energies, 3 runs (30 atoms, spin-polarised): from 23 s (12 k-points, bands at 13 k-points) to 1.7 min (80 k-points, bands at 56 k-points) on 16 vCPUs (Intel Xeon), summing to 3.2 min.", "r²SCAN+SOC single point with band energies, 2 runs (30 atoms, 12 k-points): 38 s (with a search for the band edges over many further k-points) and 49 s (bands at 13 k-points) on 16 vCPUs (Intel Xeon).", "Together these used 6.5 vCPU-hours."]}}